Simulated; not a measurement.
{"formula": "K2RaPb4", "space_group": "C2/c", "property": "electric field gradients and quadrupole couplings", "method": {"name": "r²SCAN", "program": "dft", "known_error": "These runs use's own PAW data, which differ from the ground state's."}, "notes": ["The gradients are for atoms at rest. Vzz is the tensor's principal value of largest size. A coupling is the size of eQVzz/h, for the isotope's tabulated quadrupole moment Q (Stone, IAEA, INDC(NDS)-0833, 2021). A site's number counts its element's sites in the structure's order.", "Spin–orbit coupling is left out, which can move the gradients at and beside Pb. In our tests it moved some heavy elements' by next to nothing, and Bi's in Bi₂Se₃ by over half.", "We haven't compared a gradient at Ra, Pb1 and Pb2 with measurement, so the known error doesn't cover it.", "The remaining notes are on the crystal's structure and ground state.", "Nearly all the compounds of Ra from which the hull is built are copies of like elements' compounds, so a missing competing phase is likelier than usual."], "caution": "Some of these results are doubtful; see the notes after them.", "structure": {"cell": {"a": 21.053, "b": 7.434, "c": 7.059, "beta": 93.95}, "sites": [["K", "8f", 0.1993, 0.0877, 0.2005], ["Ra", "4e", 0, 0.2692, 0.25], ["Pb", "8f", 0.0747, 0.2277, 0.7708], ["Pb", "8f", 0.1491, 0.4824, 0.5165]], "relaxed_in": "r²SCAN", "starting_structure": "a guess, made by putting other elements into another crystal's structure, with its cell estimated from like compounds, by learned potentials and a fit to DFT's volumes"}, "values": {"sites": {"K": {"Vzz_1e21_V_per_m2": 1.59, "asymmetry": 0.62, "Vzz_axis": "at 73° to its shortest bond (to Pb)", "isotope": "39K", "quadrupole_coupling_size_MHz": 2.31, "highest_NQR_line_MHz": 1.23}, "Ra": {"Vzz_1e21_V_per_m2": -8.17, "asymmetry": 0.11}, "Pb1": {"Vzz_1e21_V_per_m2": 11.8, "asymmetry": 0.69}, "Pb2": {"Vzz_1e21_V_per_m2": 32.0, "asymmetry": 0.42}}}, "ground_state": {"method": "r²SCAN", "program": "dft", "energy_above_hull_meV_per_atom": 12, "magnetic_order": "none"}, "notes_on_the_results": {"notes": ["At Ra, Pb1 and Pb2, a coarser mesh of k-points may change the gradient by up to a quarter, or by 0.04 × 10²¹ V/m² where it is small.", "The remaining notes are on the crystal's structure and ground state.", "The ground state's bands, in r²SCAN, touch or overlap only slightly, and that functional can close a real gap."]}, "run_times": {"this_property": ["r²SCAN single point with electric field gradients (14 atoms, 378 k-points): 21 s on 16 vCPUs (Intel Xeon).", "r²SCAN single point with electric field gradients on a coarser k-mesh as a check (14 atoms, 192 k-points): 2.5 min on 4 vCPUs (Intel Xeon).", "Together these used 15 vCPU-minutes."]}}